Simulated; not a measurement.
{"formula": "ScCuAl", "space_group": "Imma", "property": "relaxed structure and formation energy", "method": {"name": "r²SCAN", "program": "dft", "known_error": "On alloys and other crystals with few anions or none in our tests, it missed measured formation enthalpies by 0.05 eV per atom and volumes by 1.5% on average. Its competing phases and elements may have used any of our builds. Put on one zero, their energies agreed within 0.13 meV per atom in nine of ten, but about one magnetic run in fifty ended in another state."}, "notes": ["A learned potential took the relaxation's first steps, and DFT finished it. No distortion of lower symmetry was looked for, except any that an order of spins or orbitals brings, so the crystal may be unstable against one.", "The hull is built from a list of measured and predicted phases of these elements, in the same method. Most of those were relaxed by a learned potential and then loosely by DFT, which in a few left the potential's cell as it was.", "In our tests the cohesive energies of 22 transition metals missed by 0.4 eV per atom on average, and a compound carries its elements' errors in proportion.", "The states at the Fermi level are averaged over about 0.1 eV.", "The formation energy is relative to hcp Sc (ferromagnetic in r²SCAN, unlike the real metal; the moments lower that metal by about 40 meV per Sc atom), fcc Cu and fcc Al.", "This is the lowest state found from seven collinear starts."], "structure": {"cell": {"a": 5.163, "b": 5.244, "c": 7.171}, "sites": [["Sc", "4e", 0, 0.25, 0.6226], ["Cu", "4c", 0.25, 0.25, 0.25], ["Al", "4a", 0, 0, 0]], "relaxed_in": "r²SCAN", "before_relaxation": {"source": "a guess, made by putting other elements into another crystal's structure, and relaxing or resizing it with learned potentials", "space_group": "Imma", "cell": {"a": 5.167, "b": 5.246, "c": 7.121}, "sites": [["Sc", "4e", 0, 0.25, 0.6196], ["Cu", "4c", 0.25, 0.25, 0.25], ["Al", "4a", 0, 0, 0]]}}, "values": {"formation_energy_eV_per_atom": -0.457, "energy_above_hull_meV_per_atom": 35, "cohesive_energy_eV_per_atom": 4.3, "band_gap_eV": 0.0, "states_at_fermi_level_per_eV_per_atom": 0.77, "unenhanced_sommerfeld_coefficient_mJ_per_K2_per_mol_of_atoms": 1.82, "density_g_per_cm3": 4.64, "volume_Å3_per_atom": 16.18, "magnetic_order": "none", "dimensions_of_bonding": 3, "is_polar": false, "nearest_neighbours_Å": {"Cu–Al": 2.57, "Sc–Cu": 2.97}, "neighbours": {"Sc": "6 Cu (2 at 2.97 and 4 at 3.06 Å), 6 Al (2 at 3.01 and 4 at 3.03 Å) and 4 Sc at 3.16 Å", "Cu": "4 Al at 2.57 Å, 2 Cu at 2.58 Å and 6 Sc (2 at 2.97 and 4 at 3.06 Å) [icosahedron]", "Al": "4 Cu at 2.57 Å, 2 Al at 2.62 Å and 6 Sc (2 at 3.01 and 4 at 3.03 Å) [icosahedron]"}, "lowest_mixture_of_other_formulas": [{"formula": "ScCu2Al", "space_group": "Fm-3m", "share_of_atoms": 0.485, "formation_energy_eV_per_atom": -0.435, "structure_is_from": "the Materials Project"}, {"formula": "Sc5Cu2Al4", "space_group": "Pbam", "share_of_atoms": 0.333, "formation_energy_eV_per_atom": -0.461, "structure_is_by_analogy": true}, {"formula": "Sc2CuAl3", "space_group": "R-3m", "share_of_atoms": 0.182, "formation_energy_eV_per_atom": -0.518, "structure_is_from": "our own calculations"}], "energy_above_that_mixture_meV_per_atom": 1}, "notes_on_the_results": {"notes": ["The crystal lies 35 meV per atom above another structure of this formula, one built by analogy with a form of YCuAl, in space group P-62m. That structure has a formation energy of −0.493 eV per atom and 16.5 Å³ per atom, and is listed with 9 atoms in its primitive cell. On its own mesh of k-points, that structure's gap is zero in r²SCAN.", "The relaxed crystal is itself among the listed phases, one built by analogy with a form of LuCuAl."]}, "run_times": {"relaxation_and_ground_state": ["The learned potential PET-MAD, first guess at the structure, which DFT may not use (6 atoms): 10 s on 4 vCPUs (AMD EPYC).", "r²SCAN single point, 14 runs: from 10 s (6 atoms, 7×7×7 k-mesh, light settings) to 46 s (12 atoms, 192 k-points, spin-polarised, light settings) on 4 vCPUs (Intel Xeon), summing to 5.3 min.", "r²SCAN single point, 6 runs (spin-polarised): from 8 s to 35 s (both of those: 12 atoms, 192 k-points, light settings) on 16 vCPUs, summing to 2.0 min.", "r²SCAN relaxation (6 atoms, 432 k-points, 6 steps): 23 s on 4 vCPUs (Intel Xeon).", "r²SCAN single point with band energies (6 atoms, 8×8×8 k-mesh, bands at 371 k-points): 10 s on 16 vCPUs (Intel Xeon).", "Together these used 58 vCPU-minutes."]}}